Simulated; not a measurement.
{"series": "Knocking atoms off a rearranged form of amorphous SiO₂ with free OH, then modified (added HCl: 8 in the cell, or 5.5 per nm²), along the normal", "what_changes": "the kicked atoms", "about": "These values are gathered from the members' own records, and the series may have further members that aren't given here. A pair of members is compared in the methods that have both. The methods disagree on it if two put it in opposite orders, each by more than any stated margin, and it's otherwise too close to tell if one is within that margin. Signs are counted likewise. A percentage is null where the mean size is within the margin. Agreement between methods doesn't show that they're right.", "quantities": [{"quantity": "the least kick that takes it off, in eV", "methods_and_checks": ["Molecular dynamics in r²SCAN in VASP, on few k-points, with each threshold found to within 3%. Where surfaces are compared, each has one site, chosen for its few bonds to the host, and beside a foreign atom if any is. It needn't be the easiest site. A group's atoms all get the same velocity, and the threshold for a recoil of just one of them could be quite different. A sample was searched again in other functionals. Three thresholds in r²SCAN were checked against electron-beam damage. A threshold's largest part is the energy to free an atom, which was checked by 24 elements' cohesive energies, without zero-point or spin–orbit terms. In r²SCAN those are a mean of 0.36 eV (6%) off, and the differences between elements 0.51 eV (25%), of which 94% have the right sign. The three thresholds meet the marks that were set beforehand, and those differences miss theirs, of 20%. Neither check has a surface of this sort, so it's unchecked."], "members": [{"member": "Cl from atom 105, with 0 bonds to the rest", "note": "ClH(ClH)(OH₂) leaves. Its own record lists doubts.", "r²SCAN": 1.6}, {"member": "H₃O from atom 99, with 0 bonds to the rest", "note": "H₂O leaves. A weaker kick tears the group apart, so this doesn't show how strongly its leading atom is held. Its own record lists doubts.", "r²SCAN": 3.09}]}, {"quantity": "the frozen removal energy, in eV", "methods_and_checks": ["In VASP, on few k-points. The energy to take the kicked atoms far away with every atom frozen, theirs and the slab's, as single points on the r²SCAN structure. The slab and the free atoms are each neutral, and each the lowest that a few starting spins led to. The other methods start from r²SCAN's electronic states, and only rVV10 has long-range dispersion. Nothing relaxes, so it's more than a desorption energy. It can't be measured."], "members": [{"member": "Cl from atom 105, with 0 bonds to the rest", "note": "Its own record lists doubts.", "r²SCAN": 5.68, "r²SCAN+rVV10": 5.78, "PBEsol": 5.82, "RPBE": 5.21, "HSE06": 5.63}, {"member": "H₃O from atom 99, with 0 bonds to the rest", "note": "Its own record lists doubts.", "r²SCAN": 6.49, "r²SCAN+rVV10": 6.61, "PBEsol": 6.36, "RPBE": 5.69, "HSE06": 6.59}], "agreement": {"margin": 0.1, "all methods": {"on_each_member's_sign": {"agree": 2, "disagree": 0}, "on_each_pair's_order": {"agree": 1, "disagree": 0}}, "r²SCAN+rVV10 against r²SCAN": {"on_each_member's_sign": {"agree": 2, "disagree": 0}, "on_each_pair's_order": {"agree": 1, "disagree": 0}, "mean_difference": 0.11, "mean_absolute_difference_as_percent_of_the_mean_size": 1.8, "mean_absolute_difference_in_changes_between_members_as_percent_of_their_mean_size": 2.5}, "PBEsol against r²SCAN": {"on_each_member's_sign": {"agree": 2, "disagree": 0}, "on_each_pair's_order": {"agree": 1, "disagree": 0}, "mean_difference": 0.005, "mean_absolute_difference_as_percent_of_the_mean_size": 2.2, "mean_absolute_difference_in_changes_between_members_as_percent_of_their_mean_size": 33.3}, "RPBE against r²SCAN": {"on_each_member's_sign": {"agree": 2, "disagree": 0}, "on_each_pair's_order": {"agree": 1, "disagree": 0}, "mean_difference": -0.635, "mean_absolute_difference_as_percent_of_the_mean_size": 10.4, "mean_absolute_difference_in_changes_between_members_as_percent_of_their_mean_size": 40.7}, "HSE06 against r²SCAN": {"on_each_member's_sign": {"agree": 2, "disagree": 0}, "on_each_pair's_order": {"agree": 1, "disagree": 0}, "mean_difference": 0.025, "mean_absolute_difference_as_percent_of_the_mean_size": 1.2, "mean_absolute_difference_in_changes_between_members_as_percent_of_their_mean_size": 18.5}}}]}